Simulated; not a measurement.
{"formula": "Na4AuSn", "space_group": "Fmmm", "property": "Bader charges", "method": {"name": "r²SCAN, with Bader's analysis of the density", "program": "our DFT code", "known_error": "In our tests on over 100 crystals, our DFT code's and VASP's mean charges of an element differed by 0.01 e in the median, and by about 0.3 e at most, in perchlorates, where our DFT code's match a calculation with all the electrons."}, "notes": ["A Bader charge is not an oxidation state: in a salt it's usually smaller, and in an alloy it also counts how the atoms share the space.", "Our own script averages the atoms' charges, and gives any maximum of the density on a bond between two like atoms of a non-metal or metalloid to those atoms.", "Electrons between the atoms, as in an electride, count as an atom's unless the density has a maximum there.", "The values leave out spin–orbit coupling."], "structure": {"cell": {"a": 5.434, "b": 9.705, "c": 23.102}, "sites": [["Na", "8h", 0, 0.1641, 0], ["Na", "8i", 0, 0, 0.2956], ["Na", "16m", 0, 0.1679, 0.1356], ["Au", "8f", 0.25, 0.25, 0.25], ["Sn", "8i", 0, 0, 0.435]], "relaxed_in": "r²SCAN", "starting_structure": "a calculated one from the Alexandria database"}, "values": {"mean_charges_e": {"Na": 0.76, "Au": -1.17, "Sn": -1.86}, "mean_basin_volumes_Å3": {"Na": 11.3, "Au": 40.5, "Sn": 66.4}}, "ground_state": {"method": "r²SCAN", "program": "our DFT code", "energy_above_hull_meV_per_atom": 17, "magnetic_order": "none"}, "run_times": {"this_property": ["Our DFT code, r²SCAN single point with Bader charges (12 atoms, 324 k-points): 18 s on 16 vCPUs (Intel Xeon)."]}}